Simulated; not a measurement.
{"material": "CuZn(110) on Mg-ended KMgF₃(001) (cubic perovskite structure)", "family": "metal films on oxides and halides", "design": {"metal": "CuZn(110)", "substrate": "KMgF3(001):Mg"}, "interface": "CuZn(110) on Mg-ended KMgF₃(001) (cubic perovskite structure)", "metal_structure": "caesium chloride", "model": "A clean film on a clean face, at 0 K. It is strained to a common cell with at least six of its atoms to a layer, and never to a smaller one or a multiple of that, even where the two lattices match, so it usually meets the face at many different sites. The work of adhesion is the work to part them, or twice the metal's surface energy if that is less. The contact angle follows from it by the Young–Dupré equation.", "method": "r²SCAN+rVV10 with PAW at 450 eV, in the DFT code. The learned potential PET-MAD searched for the face's reconstruction and the film's placing, and DFT relaxed the lowest that it found, with the ceramic's lower half held and the film's outer layers rigid. There is no dipole correction. Each material's crystal and surface energy, and an insulator's band edges, were calculated once beforehand, and aren't among this design's timed runs.", "check_against_measurements": {"summary": "The work of adhesion was compared with published wetting, mostly read at second hand (Harding 1970, Ogino 1973, Li 1992, Gladkikh 2015, and others). Nearly all is of liquid drops, whose works were divided by 0.78, the median ratio of the liquids' measured tensions to the calculated surface energies. On 46 pairs, changes were 0.73 J/m² off, against 0.84 for predicting none, but changes of substrate alone were no better than predicting none, and Fe, Co and Ni on silica came out about 1 J/m² too low. So the least change is supported only for a change of metal. A single contact angle, fitted to all pairs, does better, at 0.60. Pairs that reacted in the laboratory were left out, though some are allowed here, such as Ti on MgO. The angle was not scored, and the height and the barrier are unchecked. Three pairs that were found later, on Y₂O₃ and BaTiO₃, were missed by 0.4 to 0.6 J/m², and leave those figures nearly as they are. Only 16 of the listed crystals were compared, so the rest are unchecked, as are films of Sb, Bi and compounds.", "properties": {"work of adhesion": {"bar": "missed, with an error in a change of 0.73 J/m² where at most 0.45 was allowed, and 73% of signs right where 80% were needed", "least_change_taken_as_resolved": "0.8 J/m²"}}, "failed": {"a work of adhesion's change between two substrates": "an error in a change of 0.68 J/m², against a bar of 0.45 and 0.60 for predicting no change"}}, "warnings": ["This face's ending names its highest atoms, or an ionic crystal's highest cation, which needn't make up its whole outer plane.", "The film is perfectly ordered, and none of its elements is let gather at a face. Its contact angle is only formal."], "work_of_adhesion_J_per_m2": 0.44, "work_to_part_J_per_m2": 0.44, "work_to_part_before_sides_relax_J_per_m2": 0.5, "work_to_part_by_PET_MAD_J_per_m2": 0.26, "contact_angle_degrees": 137, "metal_surface_energy_J_per_m2": 1.61, "ceramic_surface_energy_mean_of_both_faces_J_per_m2": 0.71, "first_layer_above_highest_ceramic_atom_angstrom": 2.68, "first_layer_to_nearest_ceramic_atom": {"Cu–K": {"least_angstrom": 4.99, "mean_angstrom": 5.22}, "Cu–F": {"least_angstrom": 3.39, "mean_angstrom": 3.42}, "Cu–Mg": {"least_angstrom": 3.1, "mean_angstrom": 3.41}, "Zn–K": {"least_angstrom": 4.96, "mean_angstrom": 4.99}, "Zn–F": {"least_angstrom": 2.44, "mean_angstrom": 2.81}, "Zn–Mg": {"least_angstrom": 3.22, "mean_angstrom": 3.27}}, "in_the_top_angstrom_of_a_cell_of_the_bare_face": "2 F and 1 Mg", "area_angstrom2": 47.1, "film_principal_strains": [0.0225, -0.036], "angle_as_laid_between_film_shortest_in_plane_bond_and_face_shortest_repeat_degrees": 11.3, "k_mesh": [5, 3, 1], "electron_barrier_with_HSE06_edges_eV": 4.83, "ceramic_HSE06_gap_on_its_mesh_eV": 9.72, "barrier_range_over_the_middle_atoms_eV": 0.17, "barrier_definition": "The bulk's HSE06 conduction edge, lined up on the electrostatic potential at the slab's middle atoms, less the slab's r²SCAN+rVV10 Fermi level. The range is the span of those atoms' line-ups. That span is between single sites of a thin, relaxed slab, and isn't the mean's error. In 173 test designs the innermost atoms alone moved the mean by at most about 0.25 eV.", "bulk_HSE06_and_r2SCAN_edges_seconds_on_16_CPUs": 21, "crystals": ["KMgF₃ is indexed in Pm-3m, with a = 3.962 Å, as DFT relaxed it. It started from the Crystallography Open Database's entry 9006966, which PET-MAD relaxed first.", "CuZn is indexed in Pm-3m, with a = 2.906 Å, as DFT relaxed it. It started from the Crystallography Open Database's entry 9008814, which PET-MAD relaxed first."], "structure_relaxed_by_PET_MAD": {"cell_angstrom": [[3.962, 3.962, 0.0], [-7.924, 3.962, 0.0], [0.0, 0.0, 30.082]], "elements": ["K", "K", "K", "F", "F", "F", "Mg", "Mg", "Mg", "F", "F", "F", "F", "F", "F", "K", "K", "K", "F", "F", "F", "Mg", "Mg", "Mg", "F", "F", "F", "F", "F", "F", "K", "K", "K", "F", "F", "F", "Mg", "Mg", "Mg", "F", "F", "F", "F", "F", "F", "Zn", "Zn", "Zn", "Zn", "Cu", "Cu", "Cu", "Cu", "Zn", "Zn", "Zn", "Zn", "Cu", "Cu", "Cu", "Cu", "Zn", "Zn", "Zn", "Zn", "Cu", "Cu", "Cu", "Cu", "Zn", "Zn", "Zn", "Zn", "Cu", "Cu", "Cu", "Cu"], "positions_angstrom": [[-3.962, 3.962, 5.567], [-7.924, 3.962, 5.567], [0.0, 3.962, 5.567], [-1.981, 5.943, 5.5], [1.981, 1.981, 5.5], [-1.981, 1.981, 5.5], [-1.981, 5.943, 7.466], [1.981, 1.981, 7.466], [-1.981, 1.981, 7.466], [-3.962, 5.943, 7.494], [0.0, 1.981, 7.494], [-3.962, 1.981, 7.494], [-1.981, 3.962, 7.494], [-5.943, 3.962, 7.494], [1.981, 3.962, 7.494], [-3.962, 3.962, 9.465], [0.0, 0.0, 9.465], [0.0, 3.962, 9.465], [-1.981, 5.943, 9.465], [1.981, 1.981, 9.465], [-1.981, 1.981, 9.465], [-1.983, 5.939, 11.439], [1.973, 1.982, 11.449], [-1.978, 1.972, 11.45], [-3.972, 5.94, 11.475], [-0.003, 1.976, 11.463], [-3.957, 1.974, 11.479], [-1.983, 3.95, 11.476], [-5.948, 3.964, 11.48], [1.977, 3.958, 11.465], [-3.964, 3.952, 13.448], [0.003, -0.018, 13.458], [-0.011, 3.96, 13.461], [-1.987, 5.931, 13.413], [1.922, 2.027, 13.472], [-1.931, 1.919, 13.476], [-1.987, 5.932, 15.353], [2.005, 1.938, 15.422], [-2.016, 1.996, 15.429], [-3.959, 5.931, 15.397], [-0.007, 1.957, 15.655], [-3.976, 1.972, 15.399], [-1.988, 3.958, 15.402], [-5.948, 3.942, 15.392], [1.97, 3.944, 15.653], [-3.988, 9.824, 18.03], [-6.977, 12.776, 18.238], [-2.008, 11.812, 18.033], [-8.928, 10.825, 18.242], [-3.484, 7.332, 18.397], [-6.444, 10.298, 18.441], [-1.533, 9.349, 18.429], [-4.495, 12.305, 18.411], [-2.508, 8.329, 20.471], [-5.465, 11.298, 20.479], [-0.52, 10.316, 20.472], [-7.451, 9.31, 20.477], [-4.972, 8.819, 20.267], [-7.947, 11.79, 20.39], [-2.997, 10.804, 20.266], [-5.964, 13.773, 20.41], [-4.032, 9.855, 22.527], [-7.004, 12.827, 22.527], [-2.051, 11.836, 22.527], [-8.985, 10.846, 22.527], [-3.537, 7.379, 22.527], [-6.509, 10.351, 22.527], [-1.556, 9.36, 22.527], [-4.528, 12.332, 22.527], [-2.546, 8.37, 24.582], [-5.518, 11.341, 24.582], [-0.565, 10.351, 24.582], [-7.499, 9.36, 24.582], [-5.023, 8.865, 24.582], [-7.994, 11.836, 24.582], [-3.042, 10.846, 24.582], [-6.013, 13.818, 24.582]]}, "structure_relaxed_by_DFT": {"cell_angstrom": [[3.962, 3.962, 0.0], [-7.924, 3.962, 0.0], [0.0, 0.0, 30.082]], "elements": ["K", "K", "K", "F", "F", "F", "Mg", "Mg", "Mg", "F", "F", "F", "F", "F", "F", "K", "K", "K", "F", "F", "F", "Mg", "Mg", "Mg", "F", "F", "F", "F", "F", "F", "K", "K", "K", "F", "F", "F", "Mg", "Mg", "Mg", "F", "F", "F", "F", "F", "F", "Zn", "Zn", "Zn", "Zn", "Cu", "Cu", "Cu", "Cu", "Zn", "Zn", "Zn", "Zn", "Cu", "Cu", "Cu", "Cu", "Zn", "Zn", "Zn", "Zn", "Cu", "Cu", "Cu", "Cu", "Zn", "Zn", "Zn", "Zn", "Cu", "Cu", "Cu", "Cu"], "positions_angstrom": [[-3.962, 3.962, 5.567], [-7.924, 3.962, 5.567], [0.0, 3.962, 5.567], [-1.981, 5.943, 5.5], [1.981, 1.981, 5.5], [-1.981, 1.981, 5.5], [-1.981, 5.943, 7.466], [1.981, 1.981, 7.466], [-1.981, 1.981, 7.466], [-3.962, 5.943, 7.494], [0.0, 1.981, 7.494], [-3.962, 1.981, 7.494], [-1.981, 3.962, 7.494], [-5.943, 3.962, 7.494], [1.981, 3.962, 7.494], [-3.962, 3.962, 9.465], [0.0, 0.0, 9.465], [0.0, 3.962, 9.465], [-1.981, 5.943, 9.465], [1.981, 1.981, 9.465], [-1.981, 1.981, 9.465], [-1.984, 5.938, 11.433], [1.973, 1.981, 11.449], [-1.978, 1.97, 11.449], [-3.972, 5.939, 11.463], [-0.003, 1.976, 11.453], [-3.958, 1.974, 11.463], [-1.982, 3.95, 11.463], [-5.948, 3.963, 11.463], [1.978, 3.957, 11.454], [-3.967, 3.951, 13.446], [-0.003, -0.013, 13.466], [-0.009, 3.955, 13.468], [-1.985, 5.931, 13.391], [1.924, 2.022, 13.455], [-1.937, 1.921, 13.459], [-1.989, 5.93, 15.327], [2.002, 1.936, 15.412], [-2.018, 1.994, 15.417], [-3.96, 5.928, 15.363], [-0.01, 1.954, 15.61], [-3.98, 1.97, 15.37], [-1.991, 3.958, 15.375], [-5.947, 3.938, 15.366], [1.966, 3.942, 15.613], [-3.988, 9.826, 18.061], [-6.975, 12.78, 18.232], [-2.009, 11.812, 18.054], [-8.93, 10.83, 18.247], [-3.489, 7.332, 18.412], [-6.444, 10.299, 18.457], [-1.531, 9.357, 18.449], [-4.496, 12.31, 18.415], [-2.5, 8.324, 20.462], [-5.458, 11.3, 20.468], [-0.511, 10.314, 20.47], [-7.45, 9.311, 20.468], [-4.969, 8.818, 20.306], [-7.938, 11.794, 20.376], [-2.988, 10.804, 20.31], [-5.961, 13.77, 20.394], [-4.031, 9.862, 22.495], [-7.002, 12.834, 22.495], [-2.05, 11.843, 22.495], [-8.984, 10.853, 22.495], [-3.536, 7.386, 22.495], [-6.507, 10.358, 22.495], [-1.555, 9.367, 22.495], [-4.526, 12.339, 22.495], [-2.545, 8.376, 24.55], [-5.517, 11.348, 24.55], [-0.564, 10.358, 24.55], [-7.498, 9.367, 24.55], [-5.022, 8.872, 24.55], [-7.993, 11.843, 24.55], [-3.04, 10.853, 24.55], [-6.012, 13.824, 24.55]]}, "run_times": ["search of a film's placings with PET-MAD (77 atoms): 44 s on 16 vCPUs (Intel Xeon).", "r²SCAN+rVV10 relaxation of a slab, 5 runs (32 to 77 atoms): 47 to 175 s each on 16 vCPUs (AMD EPYC, Intel Xeon).", "r²SCAN+rVV10 levels of a slab (77 atoms): 212 s on 16 vCPUs (Intel Xeon)."]}